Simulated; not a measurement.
{"material": "amorphous Ba₀.₇Sc₀.₃O₁.₁₅ on GaN", "family": "amorphous insulators on GaN and silicon carbide", "design": {"channel": "GaN", "host": "Ba", "guest": "Sc", "share": 0.3, "nitrogen": 0}, "what": "one periodic stack of amorphous Ba₀.₇Sc₀.₃O₁.₁₅ and GaN(0001), with two interfaces", "formula": "Ba32Ga120Sc14H18N120O62", "method": "Quenched from the melt with the learned potential PET-MAD, and partly relaxed in r²SCAN with the channel's inner planes held. The barriers use this stack's line-up, HSE06 edges for the channel, and dielectric-dependent PBE0 edges for the vibrating glass. The channel is two mirrored halves, whose backs are capped with hydrogen and face each other across a gap.", "check_against_measurements": {"summary": "Barriers for holes were compared with 18 photoemission values from three groups, mostly of simple oxides on GaN. A change of insulator within one group's values was 0.63 eV off, against 1.03 eV for predicting no change, but among the metal oxides alone it was hardly better than predicting no change. Barriers for electrons failed the same check (1.6 eV off, no better than no change), and oxynitrides, the interface's own dipole and the other properties are unchecked.", "properties": {"barrier for holes": {"bar": "missed, with an error in a change of 0.63 eV, where 0.5 was allowed and predicting no change gives 1.03", "least_change_taken_as_resolved": "0.65 eV"}}, "failed": {"barrier for electrons": "an error in a change of 1.63 eV, against a bar of 0.50 and 1.60 for predicting no change"}}, "known_limit": "Against 12 measured cases on GaN and SiC, ten of this method's conduction edges were within about 0.8 eV, as often high as low. MgO's was about 3 eV too low, and that of an oxide of Al and Ti 1.5 eV too high. So a change in the barrier for electrons between insulators was no better than predicting none.", "caveats": ["By our own rule, a cell is partly crystallised if its cations' strongest Bragg peak is over half a perfect crystal's. Glassy ones have 0.15 to 0.4 of it, and some lie between.", "The hybrid's gaps of these glasses can miss those of real films by about 2 eV either way. Silica's is 9.9 eV against a measured 8.9 (Afanas'ev and Stesmans, 2000), and MgO's barriers on GaN are 2.3 eV for holes and 0.1 for electrons, against a measured 1.2 and 2.8 (Supardan and colleagues, 2019)."], "quench_ps": 13.8, "partly_crystallised": false, "strongest_bragg_peak_of_the_cations": 0.229, "barriers_ev": {"electrons": 1.066, "holes": 0.241}, "r2scan_gap_at_one_k_point_ev": 1.796, "largest_force_left_ev_angstrom": 0.294, "structure_from_learned_potential": {"lattice_angstrom": [[9.567, 5.524, 0.0], [-9.567, 5.524, 0.0], [0.0, 0.0, 52.412]], "sites_fractional": [["Ga", 0.0138, 0.4957, 0.5327], ["Ga", 0.166, 0.8301, 0.538], ["Ga", 0.0009, 0.0188, 0.5371], ["Ga", 0.1579, 0.3469, 0.5317], ["Ga", 0.3323, 0.6656, 0.5258], ["Ga", 0.3262, 0.1656, 0.538], ["Ga", 0.498, 0.4977, 0.5393], ["Ga", 0.6623, 0.8273, 0.5368], ["Ga", 0.497, 0.0022, 0.5371], ["Ga", 0.6833, 0.3386, 0.5385], ["Ga", 0.8382, 0.674, 0.5403], ["Ga", 0.8255, 0.16, 0.5256], ["N", 0.1671, 0.6694, 0.521], ["N", 0.3295, 0.9994, 0.5244], ["N", 0.1686, 0.1803, 0.5232], ["N", 0.3365, 0.5001, 0.5217], ["N", 0.4998, 0.8359, 0.523], ["N", 0.5056, 0.3326, 0.5266], ["N", 0.6661, 0.6622, 0.525], ["N", 0.8262, 0.9929, 0.5221], ["N", 0.6611, 0.1659, 0.5225], ["N", 0.8462, 0.5085, 0.5251], ["N", 0.0028, 0.8447, 0.5261], ["N", 0.9883, 0.325, 0.5185], ["Ga", 0.1647, 0.6682, 0.4841], ["Ga", 0.332, 0.9997, 0.4869], ["Ga", 0.1673, 0.167, 0.486], ["Ga", 0.3354, 0.498, 0.4843], ["Ga", 0.5034, 0.8371, 0.4852], ["Ga", 0.5005, 0.333, 0.4878], ["Ga", 0.6668, 0.665, 0.4873], ["Ga", 0.8332, 0.9961, 0.4847], ["Ga", 0.6628, 0.1672, 0.4849], ["Ga", 0.8339, 0.5017, 0.487], ["Ga", 0.9999, 0.8342, 0.4877], ["Ga", 0.0001, 0.3338, 0.4825], ["N", 0.0, 0.5, 0.4736], ["N", 0.1667, 0.8333, 0.4736], ["N", 0.0, 0.0, 0.4736], ["N", 0.1667, 0.3333, 0.4736], ["N", 0.3333, 0.6667, 0.4736], ["N", 0.3333, 0.1667, 0.4736], ["N", 0.5, 0.5, 0.4736], ["N", 0.6667, 0.8333, 0.4736], ["N", 0.5, 0.0, 0.4736], ["N", 0.6667, 0.3333, 0.4736], ["N", 0.8333, 0.6667, 0.4736], ["N", 0.8333, 0.1667, 0.4736], ["Ga", 0.0, 0.5, 0.4362], ["Ga", 0.1667, 0.8333, 0.4362], ["Ga", 0.0, 0.0, 0.4362], ["Ga", 0.1667, 0.3333, 0.4362], ["Ga", 0.3333, 0.6667, 0.4362], ["Ga", 0.3333, 0.1667, 0.4362], ["Ga", 0.5, 0.5, 0.4362], ["Ga", 0.6667, 0.8333, 0.4362], ["Ga", 0.5, 0.0, 0.4362], ["Ga", 0.6667, 0.3333, 0.4362], ["Ga", 0.8333, 0.6667, 0.4362], ["Ga", 0.8333, 0.1667, 0.4362], ["N", 0.1667, 0.6667, 0.424], ["N", 0.3333, 1.0, 0.424], ["N", 0.1667, 0.1667, 0.424], ["N", 0.3333, 0.5, 0.424], ["N", 0.5, 0.8333, 0.424], ["N", 0.5, 0.3333, 0.424], ["N", 0.6667, 0.6667, 0.424], ["N", 0.8333, 1.0, 0.424], ["N", 0.6667, 0.1667, 0.424], ["N", 0.8333, 0.5, 0.424], ["N", 0.0, 0.8333, 0.424], ["N", 1.0, 0.3333, 0.424], ["Ga", 0.1667, 0.6667, 0.3867], ["Ga", 0.3333, 1.0, 0.3867], ["Ga", 0.1667, 0.1667, 0.3867], ["Ga", 0.3333, 0.5, 0.3867], ["Ga", 0.5, 0.8333, 0.3867], ["Ga", 0.5, 0.3333, 0.3867], ["Ga", 0.6667, 0.6667, 0.3867], ["Ga", 0.8333, 1.0, 0.3867], ["Ga", 0.6667, 0.1667, 0.3867], ["Ga", 0.8333, 0.5, 0.3867], ["Ga", 0.0, 0.8333, 0.3867], ["Ga", 1.0, 0.3333, 0.3867], ["N", 0.0, 0.5, 0.3745], ["N", 0.1667, 0.8333, 0.3745], ["N", 0.0, 0.0, 0.3745], ["N", 0.1667, 0.3333, 0.3745], ["N", 0.3333, 0.6667, 0.3745], ["N", 0.3333, 0.1667, 0.3745], ["N", 0.5, 0.5, 0.3745], ["N", 0.6667, 0.8333, 0.3745], ["N", 0.5, 0.0, 0.3745], ["N", 0.6667, 0.3333, 0.3745], ["N", 0.8333, 0.6667, 0.3745], ["N", 0.8333, 0.1667, 0.3745], ["Ga", 0.0, 0.5, 0.3371], ["Ga", 0.1667, 0.8333, 0.3371], ["Ga", 0.0, 0.0, 0.3371], ["Ga", 0.1667, 0.3333, 0.3371], ["Ga", 0.3333, 0.6667, 0.3371], ["Ga", 0.3333, 0.1667, 0.3371], ["Ga", 0.5, 0.5, 0.3371], ["Ga", 0.6667, 0.8333, 0.3371], ["Ga", 0.5, 0.0, 0.3371], ["Ga", 0.6667, 0.3333, 0.3371], ["Ga", 0.8333, 0.6667, 0.3371], ["Ga", 0.8333, 0.1667, 0.3371], ["N", 0.1667, 0.6667, 0.3249], ["N", 0.3333, 1.0, 0.3249], ["N", 0.1667, 0.1667, 0.3249], ["N", 0.3333, 0.5, 0.3249], ["N", 0.5, 0.8333, 0.3249], ["N", 0.5, 0.3333, 0.3249], ["N", 0.6667, 0.6667, 0.3249], ["N", 0.8333, 1.0, 0.3249], ["N", 0.6667, 0.1667, 0.3249], ["N", 0.8333, 0.5, 0.3249], ["N", 0.0, 0.8333, 0.3249], ["N", 1.0, 0.3333, 0.3249], ["H", 0.3333, 1.0, 0.3054], ["H", 0.1667, 0.1667, 0.3054], ["H", 0.3333, 0.5, 0.3054], ["H", 0.5, 0.8333, 0.3054], ["H", 0.6667, 0.6667, 0.3054], ["H", 0.6667, 0.1667, 0.3054], ["H", 0.8333, 0.5, 0.3054], ["H", 0.0, 0.8333, 0.3054], ["H", 1.0, 0.3333, 0.3054], ["Ga", 0.0076, 0.4962, 0.9995], ["Ga", 0.1656, 0.8363, 0.9982], ["Ga", 0.9994, 0.0054, 0.999], ["Ga", 0.179, 0.3397, 0.9975], ["Ga", 0.3386, 0.6709, 0.0094], ["Ga", 0.3381, 0.1702, 0.9989], ["Ga", 0.5039, 0.5064, 0.0095], ["Ga", 0.6501, 0.8192, 0.9987], ["Ga", 0.4952, 0.9984, 0.9986], ["Ga", 0.6755, 0.3412, 0.9985], ["Ga", 0.8359, 0.6745, 0.0005], ["Ga", 0.8258, 0.159, 0.9956], ["N", 0.1688, 0.6694, 0.012], ["N", 0.3314, 0.0014, 0.012], ["N", 0.1712, 0.1716, 0.0115], ["N", 0.3348, 0.5022, 0.0149], ["N", 0.5019, 0.8393, 0.0143], ["N", 0.505, 0.3375, 0.0118], ["N", 0.6713, 0.6699, 0.0146], ["N", 0.8237, 0.9922, 0.0101], ["N", 0.6652, 0.1688, 0.0105], ["N", 0.8424, 0.5061, 0.0116], ["N", 0.0024, 0.8392, 0.0121], ["N", 0.0018, 0.3262, 0.0103], ["Ga", 0.1636, 0.6673, 0.0502], ["Ga", 0.333, 0.9997, 0.049], ["Ga", 0.1671, 0.167, 0.0488], ["Ga", 0.3307, 0.4976, 0.0521], ["Ga", 0.5037, 0.8374, 0.051], ["Ga", 0.5006, 0.3301, 0.0501], ["Ga", 0.6705, 0.6703, 0.0513], ["Ga", 0.8325, 0.9998, 0.0481], ["Ga", 0.6674, 0.1668, 0.0483], ["Ga", 0.8343, 0.5006, 0.049], ["Ga", 0.001, 0.8351, 0.0492], ["Ga", 0.9994, 0.3309, 0.0482], ["N", 0.0, 0.5, 0.0618], ["N", 0.1667, 0.8333, 0.0618], ["N", 0.0, 0.0, 0.0618], ["N", 0.1667, 0.3333, 0.0618], ["N", 0.3333, 0.6667, 0.0618], ["N", 0.3333, 0.1667, 0.0618], ["N", 0.5, 0.5, 0.0618], ["N", 0.6667, 0.8333, 0.0618], ["N", 0.5, 0.0, 0.0618], ["N", 0.6667, 0.3333, 0.0618], ["N", 0.8333, 0.6667, 0.0618], ["N", 0.8333, 0.1667, 0.0618], ["Ga", 0.0, 0.5, 0.0991], ["Ga", 0.1667, 0.8333, 0.0991], ["Ga", 0.0, 0.0, 0.0991], ["Ga", 0.1667, 0.3333, 0.0991], ["Ga", 0.3333, 0.6667, 0.0991], ["Ga", 0.3333, 0.1667, 0.0991], ["Ga", 0.5, 0.5, 0.0991], ["Ga", 0.6667, 0.8333, 0.0991], ["Ga", 0.5, 0.0, 0.0991], ["Ga", 0.6667, 0.3333, 0.0991], ["Ga", 0.8333, 0.6667, 0.0991], ["Ga", 0.8333, 0.1667, 0.0991], ["N", 0.1667, 0.6667, 0.1113], ["N", 0.3333, 1.0, 0.1113], ["N", 0.1667, 0.1667, 0.1113], ["N", 0.3333, 0.5, 0.1113], ["N", 0.5, 0.8333, 0.1113], ["N", 0.5, 0.3333, 0.1113], ["N", 0.6667, 0.6667, 0.1113], ["N", 0.8333, 1.0, 0.1113], ["N", 0.6667, 0.1667, 0.1113], ["N", 0.8333, 0.5, 0.1113], ["N", 0.0, 0.8333, 0.1113], ["N", 1.0, 0.3333, 0.1113], ["Ga", 0.1667, 0.6667, 0.1487], ["Ga", 0.3333, 1.0, 0.1487], ["Ga", 0.1667, 0.1667, 0.1487], ["Ga", 0.3333, 0.5, 0.1487], ["Ga", 0.5, 0.8333, 0.1487], ["Ga", 0.5, 0.3333, 0.1487], ["Ga", 0.6667, 0.6667, 0.1487], ["Ga", 0.8333, 1.0, 0.1487], ["Ga", 0.6667, 0.1667, 0.1487], ["Ga", 0.8333, 0.5, 0.1487], ["Ga", 0.0, 0.8333, 0.1487], ["Ga", 1.0, 0.3333, 0.1487], ["N", 0.0, 0.5, 0.1609], ["N", 0.1667, 0.8333, 0.1609], ["N", 0.0, 0.0, 0.1609], ["N", 0.1667, 0.3333, 0.1609], ["N", 0.3333, 0.6667, 0.1609], ["N", 0.3333, 0.1667, 0.1609], ["N", 0.5, 0.5, 0.1609], ["N", 0.6667, 0.8333, 0.1609], ["N", 0.5, 0.0, 0.1609], ["N", 0.6667, 0.3333, 0.1609], ["N", 0.8333, 0.6667, 0.1609], ["N", 0.8333, 0.1667, 0.1609], ["Ga", 0.0, 0.5, 0.1982], ["Ga", 0.1667, 0.8333, 0.1982], ["Ga", 0.0, 0.0, 0.1982], ["Ga", 0.1667, 0.3333, 0.1982], ["Ga", 0.3333, 0.6667, 0.1982], ["Ga", 0.3333, 0.1667, 0.1982], ["Ga", 0.5, 0.5, 0.1982], ["Ga", 0.6667, 0.8333, 0.1982], ["Ga", 0.5, 0.0, 0.1982], ["Ga", 0.6667, 0.3333, 0.1982], ["Ga", 0.8333, 0.6667, 0.1982], ["Ga", 0.8333, 0.1667, 0.1982], ["N", 0.1667, 0.6667, 0.2104], ["N", 0.3333, 1.0, 0.2104], ["N", 0.1667, 0.1667, 0.2104], ["N", 0.3333, 0.5, 0.2104], ["N", 0.5, 0.8333, 0.2104], ["N", 0.5, 0.3333, 0.2104], ["N", 0.6667, 0.6667, 0.2104], ["N", 0.8333, 1.0, 0.2104], ["N", 0.6667, 0.1667, 0.2104], ["N", 0.8333, 0.5, 0.2104], ["N", 0.0, 0.8333, 0.2104], ["N", 1.0, 0.3333, 0.2104], ["H", 0.3333, 1.0, 0.2299], ["H", 0.1667, 0.1667, 0.2299], ["H", 0.3333, 0.5, 0.2299], ["H", 0.5, 0.8333, 0.2299], ["H", 0.6667, 0.6667, 0.2299], ["H", 0.6667, 0.1667, 0.2299], ["H", 0.8333, 0.5, 0.2299], ["H", 0.0, 0.8333, 0.2299], ["H", 1.0, 0.3333, 0.2299], ["O", 0.6584, 0.6465, 0.9075], ["Sc", 0.4752, 0.5497, 0.7565], ["Ba", 0.9635, 0.5258, 0.5922], ["O", 0.1927, 0.1277, 0.8387], ["Ba", 0.3052, 0.7352, 0.802], ["O", 0.6841, 0.0841, 0.7837], ["Sc", 0.249, 0.9864, 0.8358], ["O", 0.7416, 0.9584, 0.7408], ["O", 0.4664, 0.1616, 0.7529], ["O", 0.9217, 0.8512, 0.7484], ["O", 0.6362, 0.3012, 0.8063], ["Ba", 0.6024, 0.9833, 0.6571], ["O", 0.4774, 0.412, 0.8498], ["O", 0.0931, 0.4375, 0.6922], ["Ba", 0.505, 0.4543, 0.9476], ["Sc", 0.9068, 0.6774, 0.8323], ["O", 0.9891, 0.0851, 0.5689], ["Sc", 0.4384, 0.8729, 0.8723], ["Sc", 0.8831, 0.5508, 0.9528], ["Ba", 0.2457, 0.6438, 0.6612], ["Sc", 0.7322, 0.5261, 0.8973], ["O", 0.8447, 0.6793, 0.5752], ["Ba", 0.2556, 0.3128, 0.7134], ["O", 0.8148, 0.5545, 0.8624], ["O", 0.9279, 0.5687, 0.8037], ["O", 0.1176, 0.4542, 0.5591], ["Ba", 0.7731, 0.0705, 0.5896], ["O", 0.9101, 0.3105, 0.8341], ["O", 0.3573, 0.1793, 0.9638], ["Ba", 0.0648, 0.9241, 0.5944], ["O", 0.7597, 0.6615, 0.6498], ["Ba", 0.7438, 0.8682, 0.7856], ["Ba", 0.6714, 0.6443, 0.702], ["Ba", 0.1961, 0.9687, 0.7544], ["O", 0.8124, 0.2512, 0.6683], ["O", 0.1554, 0.0297, 0.9142], ["Ba", 0.6776, 0.3824, 0.6617], ["O", 0.909, 0.5719, 0.9164], ["Ba", 0.5031, 0.1992, 0.5953], ["O", 0.4526, 0.7532, 0.6293], ["Ba", 0.2984, 0.0435, 0.6742], ["O", 0.8355, 0.9019, 0.6884], ["Ba", 0.6233, 0.2704, 0.8554], ["Sc", 0.5337, 0.1307, 0.7858], ["O", 0.0155, 0.0277, 0.9641], ["Ba", 0.5976, 0.1514, 0.9365], ["Sc", 0.8459, 0.3601, 0.8024], ["O", 0.1333, 0.0612, 0.7136], ["O", 0.5666, 0.7265, 0.9686], ["Ba", 0.2976, 0.2467, 0.8829], ["Ba", 0.1036, 0.5055, 0.8649], ["Ba", 0.7734, 0.8562, 0.939], ["O", 0.9094, 0.3613, 0.7665], ["O", 0.0856, 0.9417, 0.6436], ["Ba", 0.5936, 0.6768, 0.8569], ["O", 0.8188, 0.6788, 0.9657], ["O", 0.1057, 0.7906, 0.8436], ["O", 0.4527, 0.4912, 0.5732], ["Ba", 0.2058, 0.3289, 0.5903], ["O", 0.028, 0.5073, 0.9645], ["O", 0.6915, 0.1891, 0.7231], ["Ba", 0.1498, 0.5036, 0.7431], ["O", 0.4906, 0.3149, 0.6974], ["O", 0.0829, 0.299, 0.8865], ["O", 0.2913, 0.3855, 0.7612], ["Sc", 0.1785, 0.0182, 0.9502], ["O", 0.8189, 0.7922, 0.8277], ["Ba", 0.3711, 0.3282, 0.809], ["O", 0.3678, 0.7092, 0.8488], ["O", 0.3473, 0.0007, 0.8026], ["O", 0.6479, 0.835, 0.571], ["Sc", 0.8822, 0.3265, 0.7022], ["Ba", 0.3788, 0.7503, 0.5864], ["Sc", 0.7988, 0.1583, 0.7495], ["O", 0.6207, 0.495, 0.7466], ["O", 0.8035, 0.4582, 0.7093], ["Ba", 0.6466, 0.6728, 0.6053], ["O", 0.8071, 0.1436, 0.9609], ["Ba", 0.9093, 0.102, 0.8555], ["O", 0.6946, 0.3784, 0.9637], ["Sc", 0.8874, 0.868, 0.6536], ["O", 0.2469, 0.3943, 0.965], ["O", 0.5118, 0.0063, 0.5717], ["Sc", 0.924, 0.992, 0.7218], ["Ba", 0.3098, 0.7171, 0.9477], ["O", 0.4662, 0.9544, 0.9653], ["O", 0.0911, 0.4244, 0.6217], ["O", 0.4928, 0.673, 0.7857], ["Ba", 0.8872, 0.6065, 0.7556], ["O", 0.4471, 0.6219, 0.7239], ["O", 0.8319, 0.9731, 0.6292], ["Ba", 0.4767, 0.8777, 0.7286], ["O", 0.1508, 0.8312, 0.9629], ["O", 0.7409, 0.3314, 0.5714], ["Ba", 0.1028, 0.8076, 0.8942], ["O", 0.2828, 0.1409, 0.5721], ["Sc", 0.5987, 0.3148, 0.7274], ["Ba", 0.0345, 0.2821, 0.9376], ["O", 0.6447, 0.96, 0.874], ["O", 0.3798, 0.8719, 0.6846], ["O", 0.2256, 0.7537, 0.7549], ["O", 0.5109, 0.1483, 0.6412], ["O", 0.9611, 0.2061, 0.7242], ["O", 0.3118, 0.7784, 0.9021], ["Ba", 0.0118, 0.2384, 0.6538], ["O", 0.158, 0.7747, 0.5714], ["O", 0.5803, 0.3359, 0.9048], ["O", 0.387, 0.0243, 0.8632]]}, "structure_after_r2scan": {"lattice_angstrom": [[9.567, 5.524, 0.0], [-9.567, 5.524, 0.0], [0.0, 0.0, 52.412]], "sites_fractional": [["Ga", 0.0138, 0.4957, 0.5332], ["Ga", 0.1666, 0.8289, 0.5384], ["Ga", 0.0003, 0.0179, 0.5371], ["Ga", 0.159, 0.3466, 0.5322], ["Ga", 0.331, 0.6641, 0.5268], ["Ga", 0.3262, 0.1642, 0.5381], ["Ga", 0.4976, 0.4968, 0.5389], ["Ga", 0.6622, 0.8254, 0.5371], ["Ga", 0.4972, 0.9997, 0.5371], ["Ga", 0.6824, 0.3371, 0.5386], ["Ga", 0.8378, 0.6712, 0.5399], ["Ga", 0.8266, 0.1605, 0.5271], ["N", 0.1665, 0.6685, 0.521], ["N", 0.33, 0.9984, 0.5244], ["N", 0.1686, 0.1795, 0.5234], ["N", 0.336, 0.4995, 0.5215], ["N", 0.4995, 0.8336, 0.523], ["N", 0.5053, 0.3313, 0.5264], ["N", 0.6665, 0.6612, 0.5247], ["N", 0.8257, 0.9926, 0.5223], ["N", 0.6617, 0.1648, 0.5226], ["N", 0.8457, 0.5063, 0.5249], ["N", 0.0033, 0.8442, 0.5261], ["N", 0.9891, 0.3249, 0.519], ["Ga", 0.1649, 0.6682, 0.4843], ["Ga", 0.3321, 0.9996, 0.4871], ["Ga", 0.1675, 0.1674, 0.4863], ["Ga", 0.3352, 0.4983, 0.4845], ["Ga", 0.503, 0.8364, 0.4855], ["Ga", 0.5006, 0.3328, 0.488], ["Ga", 0.6669, 0.665, 0.4873], ["Ga", 0.8329, 0.9965, 0.4851], ["Ga", 0.6633, 0.1671, 0.4853], ["Ga", 0.8341, 0.5015, 0.4871], ["Ga", 0.0002, 0.8344, 0.4879], ["Ga", 0.9998, 0.3335, 0.483], ["N", 0.0, 0.5, 0.4736], ["N", 0.1667, 0.8333, 0.4736], ["N", 0.0, 0.0, 0.4736], ["N", 0.1667, 0.3333, 0.4736], ["N", 0.3333, 0.6667, 0.4736], ["N", 0.3333, 0.1667, 0.4736], ["N", 0.5, 0.5, 0.4736], ["N", 0.6667, 0.8333, 0.4736], ["N", 0.5, 0.0, 0.4736], ["N", 0.6667, 0.3333, 0.4736], ["N", 0.8333, 0.6667, 0.4736], ["N", 0.8333, 0.1667, 0.4736], ["Ga", 0.0, 0.5, 0.4362], ["Ga", 0.1667, 0.8333, 0.4362], ["Ga", 0.0, 0.0, 0.4362], ["Ga", 0.1667, 0.3333, 0.4362], ["Ga", 0.3333, 0.6667, 0.4362], ["Ga", 0.3333, 0.1667, 0.4362], ["Ga", 0.5, 0.5, 0.4362], ["Ga", 0.6667, 0.8333, 0.4362], ["Ga", 0.5, 0.0, 0.4362], ["Ga", 0.6667, 0.3333, 0.4362], ["Ga", 0.8333, 0.6667, 0.4362], ["Ga", 0.8333, 0.1667, 0.4362], ["N", 0.1667, 0.6667, 0.424], ["N", 0.3333, 1.0, 0.424], ["N", 0.1667, 0.1667, 0.424], ["N", 0.3333, 0.5, 0.424], ["N", 0.5, 0.8333, 0.424], ["N", 0.5, 0.3333, 0.424], ["N", 0.6667, 0.6667, 0.424], ["N", 0.8333, 1.0, 0.424], ["N", 0.6667, 0.1667, 0.424], ["N", 0.8333, 0.5, 0.424], ["N", 0.0, 0.8333, 0.424], ["N", 1.0, 0.3333, 0.424], ["Ga", 0.1667, 0.6667, 0.3867], ["Ga", 0.3333, 1.0, 0.3867], ["Ga", 0.1667, 0.1667, 0.3867], ["Ga", 0.3333, 0.5, 0.3867], ["Ga", 0.5, 0.8333, 0.3867], ["Ga", 0.5, 0.3333, 0.3867], ["Ga", 0.6667, 0.6667, 0.3867], ["Ga", 0.8333, 1.0, 0.3867], ["Ga", 0.6667, 0.1667, 0.3867], ["Ga", 0.8333, 0.5, 0.3867], ["Ga", 0.0, 0.8333, 0.3867], ["Ga", 1.0, 0.3333, 0.3867], ["N", 0.0, 0.5, 0.3745], ["N", 0.1667, 0.8333, 0.3745], ["N", 0.0, 0.0, 0.3745], ["N", 0.1667, 0.3333, 0.3745], ["N", 0.3333, 0.6667, 0.3745], ["N", 0.3333, 0.1667, 0.3745], ["N", 0.5, 0.5, 0.3745], ["N", 0.6667, 0.8333, 0.3745], ["N", 0.5, 0.0, 0.3745], ["N", 0.6667, 0.3333, 0.3745], ["N", 0.8333, 0.6667, 0.3745], ["N", 0.8333, 0.1667, 0.3745], ["Ga", 0.0, 0.5, 0.3371], ["Ga", 0.1667, 0.8333, 0.3371], ["Ga", 0.0, 0.0, 0.3371], ["Ga", 0.1667, 0.3333, 0.3371], ["Ga", 0.3333, 0.6667, 0.3371], ["Ga", 0.3333, 0.1667, 0.3371], ["Ga", 0.5, 0.5, 0.3371], ["Ga", 0.6667, 0.8333, 0.3371], ["Ga", 0.5, 0.0, 0.3371], ["Ga", 0.6667, 0.3333, 0.3371], ["Ga", 0.8333, 0.6667, 0.3371], ["Ga", 0.8333, 0.1667, 0.3371], ["N", 0.1667, 0.6667, 0.3249], ["N", 0.3333, 1.0, 0.3249], ["N", 0.1667, 0.1667, 0.3249], ["N", 0.3333, 0.5, 0.3249], ["N", 0.5, 0.8333, 0.3249], ["N", 0.5, 0.3333, 0.3249], ["N", 0.6667, 0.6667, 0.3249], ["N", 0.8333, 1.0, 0.3249], ["N", 0.6667, 0.1667, 0.3249], ["N", 0.8333, 0.5, 0.3249], ["N", 0.0, 0.8333, 0.3249], ["N", 1.0, 0.3333, 0.3249], ["H", 0.3333, 1.0, 0.3054], ["H", 0.1667, 0.1667, 0.3054], ["H", 0.3333, 0.5, 0.3054], ["H", 0.5, 0.8333, 0.3054], ["H", 0.6667, 0.6667, 0.3054], ["H", 0.6667, 0.1667, 0.3054], ["H", 0.8333, 0.5, 0.3054], ["H", 0.0, 0.8333, 0.3054], ["H", 1.0, 0.3333, 0.3054], ["Ga", 0.0057, 0.4941, 0.9996], ["Ga", 0.1669, 0.8358, 0.9986], ["Ga", 0.9983, 0.0021, 0.9997], ["Ga", 0.1769, 0.3372, 0.9975], ["Ga", 0.338, 0.6685, 0.0081], ["Ga", 0.3373, 0.1697, 0.9988], ["Ga", 0.5081, 0.5255, 0.0018], ["Ga", 0.6523, 0.8149, 0.0019], ["Ga", 0.4958, 0.9939, 0.9978], ["Ga", 0.6697, 0.3379, 0.9981], ["Ga", 0.8381, 0.6711, 0.001], ["Ga", 0.8255, 0.159, 0.9957], ["N", 0.1686, 0.6684, 0.0119], ["N", 0.3345, 0.0013, 0.0117], ["N", 0.1694, 0.1686, 0.0116], ["N", 0.3336, 0.5004, 0.0143], ["N", 0.5017, 0.8362, 0.0145], ["N", 0.5031, 0.3454, 0.0099], ["N", 0.678, 0.6692, 0.0159], ["N", 0.8238, 0.992, 0.0105], ["N", 0.6631, 0.1665, 0.0103], ["N", 0.8399, 0.5011, 0.0116], ["N", 0.004, 0.8376, 0.0124], ["N", 0.0007, 0.3245, 0.0105], ["Ga", 0.1643, 0.6672, 0.0499], ["Ga", 0.3337, 0.0003, 0.0487], ["Ga", 0.1674, 0.1671, 0.0487], ["Ga", 0.3325, 0.4972, 0.051], ["Ga", 0.5023, 0.8365, 0.0511], ["Ga", 0.5007, 0.3347, 0.0484], ["Ga", 0.6686, 0.667, 0.0515], ["Ga", 0.8324, 0.9997, 0.0485], ["Ga", 0.6666, 0.1667, 0.048], ["Ga", 0.8336, 0.4998, 0.0489], ["Ga", 0.0005, 0.8343, 0.0493], ["Ga", 0.9997, 0.3307, 0.0482], ["N", 0.0, 0.5, 0.0618], ["N", 0.1667, 0.8333, 0.0618], ["N", 0.0, 0.0, 0.0618], ["N", 0.1667, 0.3333, 0.0618], ["N", 0.3333, 0.6667, 0.0618], ["N", 0.3333, 0.1667, 0.0618], ["N", 0.5, 0.5, 0.0618], ["N", 0.6667, 0.8333, 0.0618], ["N", 0.5, 0.0, 0.0618], ["N", 0.6667, 0.3333, 0.0618], ["N", 0.8333, 0.6667, 0.0618], ["N", 0.8333, 0.1667, 0.0618], ["Ga", 0.0, 0.5, 0.0991], ["Ga", 0.1667, 0.8333, 0.0991], ["Ga", 0.0, 0.0, 0.0991], ["Ga", 0.1667, 0.3333, 0.0991], ["Ga", 0.3333, 0.6667, 0.0991], ["Ga", 0.3333, 0.1667, 0.0991], ["Ga", 0.5, 0.5, 0.0991], ["Ga", 0.6667, 0.8333, 0.0991], ["Ga", 0.5, 0.0, 0.0991], ["Ga", 0.6667, 0.3333, 0.0991], ["Ga", 0.8333, 0.6667, 0.0991], ["Ga", 0.8333, 0.1667, 0.0991], ["N", 0.1667, 0.6667, 0.1113], ["N", 0.3333, 1.0, 0.1113], ["N", 0.1667, 0.1667, 0.1113], ["N", 0.3333, 0.5, 0.1113], ["N", 0.5, 0.8333, 0.1113], ["N", 0.5, 0.3333, 0.1113], ["N", 0.6667, 0.6667, 0.1113], ["N", 0.8333, 1.0, 0.1113], ["N", 0.6667, 0.1667, 0.1113], ["N", 0.8333, 0.5, 0.1113], ["N", 0.0, 0.8333, 0.1113], ["N", 1.0, 0.3333, 0.1113], ["Ga", 0.1667, 0.6667, 0.1487], ["Ga", 0.3333, 1.0, 0.1487], ["Ga", 0.1667, 0.1667, 0.1487], ["Ga", 0.3333, 0.5, 0.1487], ["Ga", 0.5, 0.8333, 0.1487], ["Ga", 0.5, 0.3333, 0.1487], ["Ga", 0.6667, 0.6667, 0.1487], ["Ga", 0.8333, 1.0, 0.1487], ["Ga", 0.6667, 0.1667, 0.1487], ["Ga", 0.8333, 0.5, 0.1487], ["Ga", 0.0, 0.8333, 0.1487], ["Ga", 1.0, 0.3333, 0.1487], ["N", 0.0, 0.5, 0.1609], ["N", 0.1667, 0.8333, 0.1609], ["N", 0.0, 0.0, 0.1609], ["N", 0.1667, 0.3333, 0.1609], ["N", 0.3333, 0.6667, 0.1609], ["N", 0.3333, 0.1667, 0.1609], ["N", 0.5, 0.5, 0.1609], ["N", 0.6667, 0.8333, 0.1609], ["N", 0.5, 0.0, 0.1609], ["N", 0.6667, 0.3333, 0.1609], ["N", 0.8333, 0.6667, 0.1609], ["N", 0.8333, 0.1667, 0.1609], ["Ga", 0.0, 0.5, 0.1982], ["Ga", 0.1667, 0.8333, 0.1982], ["Ga", 0.0, 0.0, 0.1982], ["Ga", 0.1667, 0.3333, 0.1982], ["Ga", 0.3333, 0.6667, 0.1982], ["Ga", 0.3333, 0.1667, 0.1982], ["Ga", 0.5, 0.5, 0.1982], ["Ga", 0.6667, 0.8333, 0.1982], ["Ga", 0.5, 0.0, 0.1982], ["Ga", 0.6667, 0.3333, 0.1982], ["Ga", 0.8333, 0.6667, 0.1982], ["Ga", 0.8333, 0.1667, 0.1982], ["N", 0.1667, 0.6667, 0.2104], ["N", 0.3333, 1.0, 0.2104], ["N", 0.1667, 0.1667, 0.2104], ["N", 0.3333, 0.5, 0.2104], ["N", 0.5, 0.8333, 0.2104], ["N", 0.5, 0.3333, 0.2104], ["N", 0.6667, 0.6667, 0.2104], ["N", 0.8333, 1.0, 0.2104], ["N", 0.6667, 0.1667, 0.2104], ["N", 0.8333, 0.5, 0.2104], ["N", 0.0, 0.8333, 0.2104], ["N", 1.0, 0.3333, 0.2104], ["H", 0.3333, 1.0, 0.2299], ["H", 0.1667, 0.1667, 0.2299], ["H", 0.3333, 0.5, 0.2299], ["H", 0.5, 0.8333, 0.2299], ["H", 0.6667, 0.6667, 0.2299], ["H", 0.6667, 0.1667, 0.2299], ["H", 0.8333, 0.5, 0.2299], ["H", 0.0, 0.8333, 0.2299], ["H", 1.0, 0.3333, 0.2299], ["O", 0.6539, 0.6364, 0.9078], ["Sc", 0.4761, 0.5096, 0.753], ["Ba", 0.9612, 0.5206, 0.5935], ["O", 0.1729, 0.1003, 0.834], ["Ba", 0.3643, 0.7468, 0.7991], ["O", 0.6178, 0.0018, 0.7802], ["Sc", 0.2202, 0.9537, 0.8321], ["O", 0.73, 0.913, 0.7401], ["O", 0.4507, 0.1344, 0.7496], ["O", 0.9179, 0.8142, 0.7465], ["O", 0.6014, 0.2591, 0.8064], ["Ba", 0.5989, 0.9387, 0.6586], ["O", 0.4511, 0.3884, 0.8493], ["O", 0.0873, 0.3731, 0.6911], ["Ba", 0.4789, 0.4107, 0.944], ["Sc", 0.8748, 0.6566, 0.8327], ["O", 0.9874, 0.085, 0.5688], ["Sc", 0.4172, 0.8695, 0.8734], ["Sc", 0.8704, 0.5318, 0.9523], ["Ba", 0.2429, 0.5958, 0.6633], ["Sc", 0.7242, 0.5118, 0.8973], ["O", 0.8451, 0.6725, 0.5745], ["Ba", 0.254, 0.2764, 0.7119], ["O", 0.7979, 0.5276, 0.8623], ["O", 0.8706, 0.5492, 0.8015], ["O", 0.1219, 0.4578, 0.5593], ["Ba", 0.769, 0.0584, 0.5917], ["O", 0.8667, 0.2967, 0.8363], ["O", 0.3445, 0.1614, 0.9636], ["Ba", 0.0584, 0.9181, 0.5939], ["O", 0.7823, 0.6361, 0.6474], ["Ba", 0.7539, 0.8226, 0.7838], ["Ba", 0.6705, 0.6035, 0.6987], ["Ba", 0.1892, 0.9242, 0.7508], ["O", 0.8077, 0.1945, 0.6687], ["O", 0.1283, 0.0242, 0.9145], ["Ba", 0.6928, 0.3437, 0.66], ["O", 0.9018, 0.5602, 0.9157], ["Ba", 0.5012, 0.1865, 0.5957], ["O", 0.4432, 0.7041, 0.6291], ["Ba", 0.3017, 0.0148, 0.6731], ["O", 0.8231, 0.8681, 0.6868], ["Ba", 0.5962, 0.239, 0.8574], ["Sc", 0.5091, 0.0982, 0.783], ["O", 0.003, 0.0121, 0.9647], ["Ba", 0.6002, 0.1309, 0.9342], ["Sc", 0.8106, 0.3471, 0.8038], ["O", 0.1213, 0.0228, 0.711], ["O", 0.543, 0.6691, 0.975], ["Ba", 0.2551, 0.2168, 0.8773], ["Ba", 0.0541, 0.4881, 0.8656], ["Ba", 0.7548, 0.8264, 0.9416], ["O", 0.8673, 0.3067, 0.77], ["O", 0.0916, 0.9567, 0.6425], ["Ba", 0.561, 0.641, 0.8581], ["O", 0.8205, 0.6695, 0.9661], ["O", 0.0736, 0.7639, 0.8431], ["O", 0.4494, 0.4904, 0.5723], ["Ba", 0.2072, 0.3271, 0.5907], ["O", 0.0224, 0.5034, 0.9647], ["O", 0.6794, 0.1414, 0.7223], ["Ba", 0.1223, 0.4353, 0.7494], ["O", 0.4943, 0.2798, 0.6933], ["O", 0.0477, 0.2776, 0.8848], ["O", 0.2904, 0.3492, 0.7598], ["Sc", 0.165, 0.0056, 0.9499], ["O", 0.7881, 0.7743, 0.8319], ["Ba", 0.3708, 0.2995, 0.8061], ["O", 0.3809, 0.7238, 0.8477], ["O", 0.3227, 0.9735, 0.799], ["O", 0.6474, 0.8274, 0.5713], ["Sc", 0.8774, 0.2716, 0.7026], ["Ba", 0.3796, 0.7391, 0.5871], ["Sc", 0.7705, 0.1053, 0.7508], ["O", 0.6212, 0.4575, 0.7423], ["O", 0.8058, 0.4102, 0.7073], ["Ba", 0.6467, 0.6584, 0.6059], ["O", 0.8063, 0.1378, 0.9612], ["Ba", 0.8593, 0.0843, 0.8567], ["O", 0.6848, 0.3618, 0.9629], ["Sc", 0.8906, 0.8433, 0.6529], ["O", 0.2349, 0.3786, 0.9643], ["O", 0.5133, 0.9993, 0.5715], ["Sc", 0.9137, 0.9553, 0.7211], ["Ba", 0.2831, 0.6986, 0.9469], ["O", 0.4731, 0.9343, 0.965], ["O", 0.0747, 0.3981, 0.6215], ["O", 0.5046, 0.6317, 0.7824], ["Ba", 0.887, 0.5704, 0.7521], ["O", 0.4461, 0.5772, 0.7198], ["O", 0.8157, 0.9279, 0.6278], ["Ba", 0.465, 0.8224, 0.7288], ["O", 0.1526, 0.8289, 0.9634], ["O", 0.7393, 0.3275, 0.5713], ["Ba", 0.0837, 0.8039, 0.8925], ["O", 0.2832, 0.1378, 0.5721], ["Sc", 0.5955, 0.2748, 0.7244], ["Ba", 0.0276, 0.2449, 0.936], ["O", 0.6192, 0.0058, 0.8802], ["O", 0.3679, 0.8306, 0.6842], ["O", 0.2165, 0.6982, 0.7557], ["O", 0.5201, 0.1108, 0.6392], ["O", 0.9487, 0.1666, 0.7287], ["O", 0.2851, 0.7639, 0.9018], ["Ba", 0.013, 0.1985, 0.6522], ["O", 0.1601, 0.7724, 0.5715], ["O", 0.5722, 0.3233, 0.9056], ["O", 0.3451, 0.9993, 0.8623]]}, "definitions": "The barrier for holes is the channel's valence edge less the insulator's, and that for electrons is the insulator's conduction edge less the channel's. By our own rule, the glass's valence edge passes over one filled level for every 20 anions, which in oxides usually puts it 0.2 to 0.7 eV under the highest, and with nitrogen can put it further. Its conduction edge passes over up to as many empty levels that are spread over fewer than ten atoms.", "run_times": ["r²SCAN and HSE06 on the channel's crystal (4 atoms): 11 s on 16 vCPUs (Intel Xeon).", "melt, quench and vibrations of the glass with PET-MAD, 6 runs (99 atoms): 1,649 to 1,700 s each on 4 vCPUs (AMD EPYC).", "r²SCAN relaxation of the glass in the DFT code, 6 runs (99 atoms): 242 to 866 s each on 16 vCPUs (AMD EPYC).", "levels of the glass in the DFT code, once with HSE06 and twice with dielectric-dependent PBE0, 6 runs (99 atoms): 362 to 1,234 s each on 16 vCPUs (AMD EPYC, Intel Xeon).", "melt and quench of the insulator on the channel with PET-MAD, 10 runs (276 atoms): 623 to 1,453 s each on 16 vCPUs (AMD EPYC, Intel Xeon).", "r²SCAN relaxation of the stack in the DFT code, 10 runs (366 atoms): 510 to 2,183 s each on 16 vCPUs (AMD EPYC, Intel Xeon)."]}